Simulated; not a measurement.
{"title": "the first reaction of H• near the Ge–Ge chain bond of (*Ge)(*GeH)GeH₂, on Ge(110), with one H on each top Ge atom (after 1 H₂)", "sort": "an etchant's first reaction at a bond", "process": "chemical etching, by neutral molecules or atoms in a vacuum, with no ions, light or solvent", "equation": "the surface + H(g) → H (on the site's own Ge49), with the surface's Ge45–Ge49 parted", "notation": "A star marks an atom that is bound to the rest of the solid, a dot a dangling bond, and (g) one molecule or atom in the gas.", "surface": "Ge(110), with one H on each top Ge atom. The surface had already been through (*Ge)(*GeH)₂GeH + H₂(g) → (*Ge)(*GeH)GeH₂ + *GeH₂. Each earlier step gave the lowest such product that a search found, whatever its barrier.", "molecules": ["H, hydrogen atom"], "method": {"slab": "The slab was cut from the bulk crystal, with 5 atomic layers and an H-capped back. The lowest layer and its H are held. For this record DFT relaxed all but the 24 held atoms of the slab's 86 (Ge₆₀H₂₆), in a periodic cell of 12.00 by 11.31 Å at 90° (1.36 nm²) that is 25 Å high.", "dft": "Plane-wave PAW DFT, with a cutoff of 510 eV (around which the plane waves fade out), a 2×2 mesh of k-points shifted from Γ by 0.5 and 0.5 of a step, Gaussian smearing of 0.01 eV and a dipole correction. Each gas is one molecule in a box, at the same cutoff. Structures were converged on r²SCAN+rVV10's own forces, to 0.03 eV/Å unless a doubt says otherwise, by our optimiser, in which a learned potential only chooses the next point. Each energy is then a single point with a search for lower electronic states, magnetic ones included. The values in HSE06-D3(BJ), rev-vdW-DF2 and RPBE are such single points on r²SCAN+rVV10's structures, and not those methods' own minima or saddles. RPBE has no dispersion term, so can put a state that dispersion binds, as it does a large adsorbed molecule, far too high.", "search": "Paths were searched with the potential PET-MAD (PET-MAD-S 1.6, learned from r²SCAN without spin), with D3(BJ) added. From 2 choices of reacting atoms it relaxed 80 poses with the bonds half made, tried to climb from 16 of them to saddles, and drove the bonds from 10 other starts, and found 10 paths, repeats included. The choices were of these sorts: at the reacting atom; at its neighbour. One of the lowest paths was then tried in DFT. A lower path, or another reaction altogether, may exist. Any barrier between the gas and the path's start wasn't searched for in DFT. Beside those counts, a second search from 33 new starts, with another learned potential, offered DFT no further path. Paths that begin after some other reaction were refused.", "zero_point_terms": "They are harmonic, from the vibrations of 7 atoms at and around the reacting bonds, with all the others held.", "warnings": "The optimiser's points go through the program's interface for dynamics, which can warn of a trajectory's energy whenever the search jumps to an unrelated structure. A real change of electronic state at a given structure shows against its single point, and is then listed as a doubt."}, "known_errors": ["For five abstractions of H from silanes and germane by H or Br atoms in the gas, whose measured activation energies are 0.03 to 0.22 eV, r²SCAN+rVV10 and HSE06-D3(BJ) gave no barrier, and CCSD(T) on r²SCAN+rVV10's paths was 67% too low, so all missed our mark. The highest step of one atom's removal didn't predict the measured activation energies of eight whole etches of Si and SiO₂, and missed our mark. Three of those, all by halogens or their atoms, had a stage for which no path to a stable product was found, and the other five were off by 0.8 eV on average (about 80%).", "In a random 44 steps with a whole barrier, a harder search from another seed moved that by a mean 0.04 eV (3%), and lowered no highest saddle by over 0.05 eV, but in two it found only a barrier 0.3 or 0.5 eV (5 or 48%) higher. Of eight with a partial or stray path, it lowered one by 1.05 eV (75% of those barriers' mean). Of 11 with no barrier, it gave a saddle in one. ", "Energies are electronic ones, extrapolated to no smearing, with no zero-point, thermal or entropy terms and no spin–orbit coupling. They hold for this slab and coverage, and the slab's size wasn't varied for this case.", "A surface that earlier steps prepared may not be in its lowest form. ", "Only this bond was searched, so the etchant may react more easily at another. ", "An earlier step can leave the site far uphill, by up to 4 eV on diamond and SiC and about 1 eV on H-ended (110) faces of Si and Ge. The next step can relieve that strain, which may then be half or more of its reaction energy."], "doubts": ["Semilocal DFT spreads an unpaired electron too widely, which usually lowers a radical's barriers, and can remove them.", "Some of these results are doubtful; see the notes after them."], "reacting_bonds": {"mechanism_searched": "A search for the cleavage of just this bond found no path from the whole etchant and surface. So this one asked only for the radical's binding to either of its atoms, and the equation tells what followed. A further try then did find a path for that cleavage, which has a record of its own.", "how_the_search_began": "at the reacting atom", "bonds_to_form": ["Ge49–H87"]}, "outcome": "No barrier was found along this path. DFT followed it downhill to the reacted state. It starts 0.05 eV below the reactants apart, with the gas's nearest atom 2.7 Å from one of the surface's.", "values": [{"quantity": "barrier from the path's start to its end", "definition": "No saddle was found, in r²SCAN+rVV10. The other methods didn't test that.", "eV": {"r²SCAN+rVV10": 0.0}}, {"quantity": "reaction energy", "definition": "The energy of the path's end less that of the reactants apart. It's negative where the step releases energy. The product is the minimum in which this path ends, and may not be the lowest.", "eV": {"r²SCAN+rVV10": -1.46, "HSE06-D3(BJ)": -1.33, "rev-vdW-DF2": -1.63, "RPBE": -1.64}, "agreement": "The slab's 3 methods with dispersion agree on the sign, and span 0.30 eV, or 21% of r²SCAN+rVV10's value. RPBE, without dispersion, has the same sign as r²SCAN+rVV10.", "zero_point_term_to_add_eV": {"r²SCAN+rVV10": 0.2}}], "states": {"about": "All of these are r²SCAN+rVV10's, unless a key names another method. An atom's number is its place in the cell, and a bonded neighbour is any atom within about 1.3 times the sum of the covalent radii, which at a saddle can be a mere contact. Energies count from the surface before the step, with any arriving gas far away. Stiff vibrations are the harmonic ones above 1300 cm⁻¹, of the atoms around the reacting bonds alone. Bader's charges are left out where their basins were doubtful, and on a slab with covalent bonds between like atoms, where their signs can mislead. Löwdin's are on another scale, and are too positive by the electrons that their orbitals miss, as their mean shows. Atoms' moments are Hirshfeld's. A slab's gap and edges are those of the whole thin slab at its k-points, surface states and underside included, so they aren't the material's own. Those points omit Γ, so they can overstate even the slab's gap, and serve only to compare states. The dipole is the whole cell's, and is positive where its positive end is on top.", "in_order": [{"state": "the surface before the step", "is": "a minimum", "stiff_vibrations_per_cm": [2049, 2091, 2123], "bonded_neighbours_Å": {"Ge49": "H85 1.52, H73 1.53, Ge45 2.42, Ge55 2.43"}, "loewdin_charges_e": {"Ge49": 0.16, "mean of all atoms": 0.03}, "gap_eV": {"r²SCAN+rVV10": 2.1, "HSE06-D3(BJ)": 2.46}, "band_edges_from_the_vacuum_eV": {"r²SCAN+rVV10": {"highest_filled": -4.98, "lowest_empty": -2.88}, "HSE06-D3(BJ)": {"highest_filled": -5.14, "lowest_empty": -2.69}}, "dipole_e_Å": 0.0}, {"state": "the arriving gas", "is": "an atom of H", "bonded_neighbours_Å": {"H87": "none"}, "loewdin_charges_e": {"H87": 0.0, "mean of all atoms": 0.0}, "moments_muB": {"molecule": 1.0, "H87": 1.0}}, {"state": "the path's start", "is": "no minimum, but the point from which DFT's free relaxation began, as the potential's search placed it", "energy_eV": -0.05, "lengths_Å": {"Ge49–H87": 3.33}}, {"state": "the path's end", "is": "a minimum", "energy_eV": -1.46, "lengths_Å": {"Ge49–H87": 1.52}, "stiff_vibrations_per_cm": [2033, 2099, 2125, 2147], "bonded_neighbours_Å": {"Ge49": "H87 1.52, H85 1.53, H73 1.53, Ge55 2.42", "H87": "Ge49 1.52"}, "loewdin_charges_e": {"Ge49": 0.28, "H87": -0.03, "mean of all atoms": 0.03}, "moments_muB": {"cell": 1.0, "Ge45": 0.48}, "gap_eV": {"r²SCAN+rVV10": 0.8, "HSE06-D3(BJ)": 1.13}, "dipole_e_Å": -0.03, "other_bonds_since_the_reactants": "Ge45–Ge49 parted"}]}, "structures": {"about": "Positions in Å of the reacting groups and the atoms that hold them, with the vacuum along +z. The minima and saddles are r²SCAN+rVV10's. The slab is periodic in its plane, so two bonded atoms may be printed a cell apart.", "the path's start": "Ge45 5.97 -0.06 13.21; Ge49 5.57 0.91 15.40; Ge55 4.03 2.79 15.23; H73 4.68 -0.14 16.08; H85 6.82 1.00 16.27; H87 5.69 0.96 18.72", "the path's end": "Ge45 5.98 -0.01 13.22; Ge49 5.04 1.84 17.08; Ge55 3.71 3.01 15.43; H73 3.99 1.54 18.16; H85 5.56 0.51 16.54; H87 6.18 2.62 17.71"}, "notes_on_the_results": {"doubts": ["By the path's end, Ge45–Ge49 parted too. The search didn't ask for that, and the energies include it."]}, "run_times": ["search for the lowest product with the learned potential PET-MAD and D3(BJ), 2 runs (86 to 87 atoms): 160 to 202 s each on 16 vCPUs (AMD EPYC).", "r²SCAN+rVV10 relaxation, with the learned potential PET-MAD choosing the steps, 6 runs (84 to 87 atoms): 91 to 844 s each on 16 vCPUs (AMD EPYC 9755, Intel Xeon, Intel Xeon 6975P-C).", "r²SCAN+rVV10 single point, with a search for lower electronic states, 10 runs (84 to 87 atoms): 101 to 523 s each on 16 vCPUs (AMD EPYC, AMD EPYC 9755, Intel Xeon, Intel Xeon 6975P-C).", "r²SCAN+rVV10 relaxation of a molecule in the DFT code, with the learned potential PET-MAD choosing the steps, 2 runs (1 to 2 atoms): 10 to 36 s each on 8 vCPUs (AMD EPYC).", "r²SCAN+rVV10 single point of a molecule in the DFT code, with a search for lower electronic states, 2 runs (1 to 2 atoms): 17 to 39 s each on 8 vCPUs (AMD EPYC).", "relaxations with the learned potential PET-MAD and D3(BJ) (86 atoms): 105 s on 8 vCPUs (AMD EPYC).", "search for the step's paths with the learned potential PET-MAD and D3(BJ), 2 runs (87 atoms): 378 to 696 s each on 16 vCPUs (AMD EPYC, Intel Xeon).", "starts for a second search with the learned potential PET-MAD and D3(BJ), 2 runs (87 atoms): 119 to 199 s each on 8 vCPUs (AMD EPYC, Intel Xeon).", "searches for saddles and their ends with a learned potential, and not DFT, 2 runs (87 atoms): 9 to 128 s each on one shared H100.", "r²SCAN+rVV10 search for saddles and their ends in the DFT code, with the learned potential PET-MAD choosing the steps, 2 runs (87 atoms): 3,013 to 17,928 s each on 16 vCPUs (Intel Xeon 6975P-C, Intel Xeon Platinum 8488C).", "rev-vdW-DF2 single point of a molecule in the DFT code, with a search for lower electronic states (1 atoms): 11 s on 8 vCPUs (AMD EPYC).", "RPBE single point of a molecule in the DFT code, with a search for lower electronic states (1 atoms): 8 s on 8 vCPUs (AMD EPYC).", "HSE06-D3(BJ) single point of a molecule in the DFT code, with a search for lower electronic states (1 atoms): 8 s on 8 vCPUs (AMD EPYC).", "rev-vdW-DF2 single point, with a search for lower electronic states, 4 runs (86 to 87 atoms): 171 to 190 s each on 16 vCPUs (Intel Xeon, Intel Xeon 6975P-C).", "RPBE single point, with a search for lower electronic states, 4 runs (86 to 87 atoms): 210 to 254 s each on 16 vCPUs (AMD EPYC 9755, Intel Xeon, Intel Xeon 6975P-C, Intel Xeon Platinum 8488C).", "HSE06-D3(BJ) single point, with a search for lower electronic states, 4 runs (86 to 87 atoms): 20 to 29 s each on one H100.", "r²SCAN+rVV10 force constants by finite differences in the DFT code, 5 runs (86 to 87 atoms): 696 to 3,058 s each on 16 vCPUs (Intel Xeon 6975P-C).", "r²SCAN+rVV10 force constants by finite differences in the DFT code (1 atoms): 29 s on 8 vCPUs (AMD EPYC).", "search for open lines to the bond with the learned potential PET-MAD and D3(BJ) (87 atoms): 229 s on 16 vCPUs (Intel Xeon).", "r²SCAN+rVV10 search for a direct attack in the DFT code, with the learned potential PET-MAD choosing the steps, 5 runs (87 atoms): 835 to 2,400 s each on 16 vCPUs (AMD EPYC 9755, Intel Xeon 6975P-C).", "first guesses at the step's saddles with the learned potential PET-MAD and D3(BJ) (87 atoms): 166 s on 16 vCPUs (Intel Xeon).", "relaxations with a learned potential, and not DFT (87 atoms): 11 s on one shared H100.", "checks of the proposed structures with the learned potential PET-MAD and D3(BJ) (87 atoms): 16 s on 8 vCPUs (AMD EPYC).", "search for an intact product with the learned potential PET-MAD and D3(BJ) (87 atoms): 369 s on 16 vCPUs (AMD EPYC).", "single points of a molecule or a capped cluster in HSE06-D3(BJ), ωB97M-V, r²SCAN+rVV10, in a triple-zeta basis, in the DFT code, 3 runs (1 to 18 atoms): 4 to 36 s each on 8 vCPUs (AMD EPYC, AMD EPYC 9755).", "CCSD(T) of a molecule or a capped cluster in a triple-zeta basis, with MP2 in a quadruple-zeta one, in the DFT code, 2 runs (17 to 18 atoms): 89 to 398 s each on 16 vCPUs (Intel Xeon 6975P-C).", "CCSD(T) of a molecule or a capped cluster in a triple-zeta basis, with MP2 in a quadruple-zeta one, in the DFT code (1 atoms): 3 s on 8 vCPUs (AMD EPYC)."]}